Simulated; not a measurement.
{"formula": "CsBiMn2Br8", "space_group": "R32", "property": "refractive index and optical absorption", "method": {"name": "r²SCAN+U+rVV10 by independent particles, moved to HSE06's gap, without excitons, local fields, phonons or spin–orbit coupling", "program": "dft", "known_error": "We have no test on magnets, and in our tests on 54 other crystals with direct gaps over 1.2 eV, it missed the refractive index measured below the gap by 3% on average."}, "notes": ["In a magnet one shift for all transitions is crude, and those within an ion's own shell, which colour many such crystals, are missing. If p, d or f levels of Bi form a band edge, spin–orbit coupling mixes them, which can brighten a weak or forbidden transition, though not one that parity forbids.", "The onsets share the error of HSE06's gap. In our tests on 44 magnetic insulators of 3d metals, HSE06 missed the measured gap, mostly an edge of absorption, by 0.7 eV on average, and was usually too wide.", "Coordinates of k are in the reciprocal axes of the conventional cell.", "The remaining notes are on the crystal's structure and ground state.", "In our tests on five chlorides and bromides, the gap in r²SCAN with a U was up to 1.5 eV too narrow.", "With spin–orbit coupling a gap in r²SCAN+U+rVV10 is usually too narrow, so it needn't be nearer the real one than the gap without.", "r²SCAN+U+rVV10 can choose the wrong magnetic order, or give one to a crystal that really has none."], "caution": "Some of these results are doubtful; see the notes after them.", "structure": {"cell": {"a": 6.752, "c": 30.892}, "sites": [["Cs", "3a", 0, 0, 0], ["Bi", "3b", 0, 0, 0.5], ["Mn", "6c", 0, 0, 0.253], ["Br", "6c", 0, 0, 0.3316], ["Br", "18f", -0.0086, 0.3515, 0.2264]], "relaxed_in": "r²SCAN+U+rVV10 (U = 1.7 eV on Mn)", "starting_structure": "a calculated one from the Alexandria database"}, "values": {"refractive_index_at_long_wavelengths": 1.99, "electronic_permittivity": 3.96, "refractive_index_at_589_nm": 2.08, "refractive_index_at_589_nm_by_polarisation": {"across c": 2.04, "along c": 2.16}, "birefringence_at_long_wavelengths": 0.091, "birefringence_at_589_nm": 0.116, "abbe_number": 13, "onset_of_direct_absorption_at_1_per_μm_eV": 3.31, "onset_above_band_gap_eV": 0.07, "onset_of_direct_absorption_at_10_per_μm_eV": 3.53, "direct_absorption_at_589_nm_per_μm": 0, "efficiency_of_an_ideal_solar_cell_0.5_μm_thick_by_direct_absorption_percent": 2.1}, "ground_state": {"method": "r²SCAN+U+rVV10", "program": "dft", "energy_above_hull_meV_per_atom": 114, "magnetic_order": "antiferromagnetic"}, "notes_on_the_results": {"notes": ["Every transition is moved up by 0.64 eV, which makes the least direct gap 3.31 eV, as in HSE06. The band gap in HSE06 is 3.23 eV, and without phonons nothing is absorbed between the two.", "The transition across r²SCAN+U+rVV10's least direct gap, at a point near k = (0.19, 0.42, 0.56), is weak: its Kane energy 2|p|²/m is 0.05 eV, as a mean over polarisations (0.03 across c and 0.07 along c). The first transition at that point whose mean Kane energy is 1 eV or more lies 1.67 eV higher.", "Up to 10 eV, the mean ε₂, smoothed by 0.1 eV, has 6 peaks, of which the lowest in energy and the most prominent are 2.0 at 3.6 eV, 3.8 at 5.0 eV, 3.7 at 5.5 eV and 3.1 at 6.7 eV.", "Spin–orbit coupling, which is left out, narrows the band gap by an estimated 0.92 eV, and may move the onsets by as much. The Abbe number would be lower, with the edge so near to blue light. A solar cell's efficiency could be far from this one.", "The remaining notes are on the crystal's structure and ground state.", "The crystal's relaxation moved far from the starting structure."]}, "run_times": {"this_property": ["HSE06 single point with band energies (12 atoms, 25 k-points, bands at 6 k-points, spin-polarised): 74 s on 16 vCPUs (Intel Xeon).", "r²SCAN+U+rVV10 single point with independent-particle optics (12 atoms, 108 k-points, 135 bands, k·p interpolation between the k-points, spin-polarised): 99 s on 16 vCPUs (Intel Xeon).", "r²SCAN+U+rVV10 single point with independent-particle optics (12 atoms, 108 k-points, 1 k-point for the optics, 39 empty bands, spin-polarised): 54 s on 16 vCPUs (Intel Xeon).", "Together these used 61 vCPU-minutes."]}}